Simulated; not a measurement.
{"formula": "LaMn2Si2", "space_group": "I4/mmm", "property": "orbital make-up of the electronic states", "method": {"name": "r²SCAN, with Löwdin's projections of the states", "program": "our DFT code", "known_error": "In our tests on 61 crystals, our DFT code and VASP agreed within 0.05 eV on a centre and 1 point on a share nine times in ten, but another choice of orbitals often changes a share by 10 to 60% of itself, and typically moves a centre by 0.1 eV, or by 0.3 for an early metal's d and 0.7 for a metal's p."}, "notes": ["Our DFT code projects the states on free atoms' orbitals, made orthogonal by Löwdin's method, and our own script averages over energy, so counts and shares are approximate.", "A shell's centre is the mean energy of the middle 80% of its filled states, over all its element's atoms, and its marks are the means around their 10% and 90% points. Its count includes its share of the bonds, so a formally empty shell has one too.", "Energies are from the Fermi level, and states are counted down to −12 eV, or −17 for La 5d and Si 3p. A shell may have gaps between its marks, so its centre is a mean and needn't be a level. Weight in a distant band can pull a mark far out, and the centre too.", "Densities of states are of both spins, and are converged to about 5%, except beside narrow peaks and in dips. Those at the Fermi level are averaged over about 0.1 eV, so beside a steep edge they take in its tail.", "The rest of the states lies in shells that aren't named, such as most elements' outer s, or in no orbital, as between the atoms. Most metals' empty p shells aren't projected on, so their neighbours' counts and shares take in part of that weight.", "The d shell of La is wide enough to take in part of the neighbours' states, so its weight in the filled states and at the Fermi level can be too high.", "The f shell of La is empty in the free atom, so its count is mixed in from other states, and its weight in the filled states and at the Fermi level depends much on the projection.", "The remaining notes are on the crystal's structure and ground state.", "r²SCAN can give a metal moments that are too large, or that the real one lacks, and can choose the wrong order.", "r²SCAN's large moments on Mn made several metals' volumes over 5% too large in our tests."], "caution": "The crystal's structure or ground state is in some doubt; see the notes after the results.", "values": {"filled_shells": {"La 5d": {"electrons_per_atom": 2.3, "centre_eV": -2.95, "lower_mark_eV": -7.9, "upper_mark_eV": -0.7}, "La 4f": {"electrons_per_atom": 0.2, "centre_eV": -1.96, "lower_mark_eV": -5.2, "upper_mark_eV": -0.2}, "Mn 3d": {"electrons_per_atom": 5.6, "centre_eV": -3.25, "lower_mark_eV": -4.5, "upper_mark_eV": -1.3}, "Si 3p": {"electrons_per_atom": 3.2, "centre_eV": -3.16, "lower_mark_eV": -5.7, "upper_mark_eV": -1.3}}, "states_at_the_fermi_level_per_eV_per_atom": 0.58, "mean_states_per_eV_per_atom_in_ranges_from_the_fermi_level": {"−1.5 to 0 eV": 0.39, "−0.3 to 0 eV": 0.5, "0 to 0.3 eV": 0.64, "0 to 1.5 eV": 0.9}, "shares_at_the_fermi_level_percent": {"Mn 3d": 50, "La 5d": 18, "Si 3p": 16, "La 4f": 4, "the rest": 12}, "states_at_the_fermi_level_per_eV_per_atom_of_its_element": {"La 5d": 0.52, "La 4f": 0.1, "Mn 3d": 0.73, "Si 3p": 0.23}}, "structure": {"cell": {"a": 4.197, "c": 10.499}, "sites": [["La", "2a", 0, 0, 0], ["Mn", "4d", 0, 0.5, 0.25], ["Si", "4e", 0, 0, 0.3812]], "relaxed_in": "r²SCAN", "starting_structure": "a measured one from the Crystallography Open Database"}, "ground_state": {"method": "r²SCAN", "program": "our DFT code", "energy_above_hull_meV_per_atom": 0, "magnetic_order": "antiferromagnetic"}, "notes_on_the_results": {"notes": ["Within 1.5 eV of the Fermi level the density of states, per eV and atom and averaged over about 0.1 eV, is highest (1.59) at +1.30 eV. Within 1.5 eV of the Fermi level it is lowest (0.23) at −0.50 eV.", "The remaining notes are on the crystal's structure and ground state.", "Learned potentials relaxed some other structures of this formula and put them higher, and DFT didn't calculate them, so one may still be lower."]}, "run_times": {"this_property": ["Our DFT code, r²SCAN single point with density of states (5 atoms, 9×9×9 k-mesh, 17×17×17 k-mesh for the density of states, spin-polarised): 19 s on 16 vCPUs (AMD EPYC)."]}}